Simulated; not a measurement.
{"formula": "Ag3Au5", "space_group": "Cmmm", "property": "orbital make-up of the electronic states", "method": {"name": "r²SCAN, with Löwdin's projections of the states", "program": "our DFT code", "known_error": "In our tests on 61 crystals, our DFT code and VASP agreed within 0.05 eV on a centre and 1 point on a share nine times in ten, but another choice of orbitals often changes a share by 10 to 60% of itself, and typically moves a centre by 0.1 eV, or by 0.3 for an early metal's d and 0.7 for a metal's p."}, "notes": ["Our DFT code projects the states on free atoms' orbitals, made orthogonal by Löwdin's method, and our own script averages over energy, so counts and shares are approximate.", "A shell's centre is the mean energy of the middle 80% of its filled states, over all its element's atoms, and its marks are the means around their 10% and 90% points. Its count includes its share of the bonds, so a formally empty shell has one too.", "Energies are from the Fermi level, and states are counted down to −12 eV. A shell may have gaps between its marks, so its centre is a mean and needn't be a level. Weight in a distant band can pull a mark far out, and the centre too.", "Densities of states are of both spins, and are converged to about 5%, except beside narrow peaks and in dips. Those at the Fermi level are averaged over about 0.1 eV, so beside a steep edge they take in its tail.", "These states are calculated without spin–orbit coupling, which would split Au 5d."], "caution": "Some of these results are doubtful; see the notes after them.", "values": {"filled_shells": {"Ag 4d": {"electrons_per_atom": 9.9, "centre_eV": -4.6, "lower_mark_eV": -6.3, "upper_mark_eV": -2.9}, "Au 5d": {"electrons_per_atom": 9.8, "centre_eV": -4.31, "lower_mark_eV": -6.3, "upper_mark_eV": -2.5}}, "states_at_the_fermi_level_per_eV_per_atom": 0.25, "mean_states_per_eV_per_atom_in_ranges_from_the_fermi_level": {"−1.5 to 0 eV": 0.25, "−0.3 to 0 eV": 0.27, "0 to 0.3 eV": 0.25, "0 to 1.5 eV": 0.25}, "shares_at_the_fermi_level_percent": {"Au 5d": 20, "Ag 4d": 6, "the rest": 74}, "states_at_the_fermi_level_per_eV_per_atom_of_its_element": {"Ag 4d": 0.038, "Au 5d": 0.08}}, "structure": {"cell": {"a": 8.173, "b": 8.263, "c": 4.121}, "sites": [["Ag", "2a", 0, 0, 0], ["Ag", "4h", 0.2491, 0, 0.5], ["Au", "2b", 0.5, 0, 0], ["Au", "4e", 0.25, 0.25, 0], ["Au", "4j", 0, 0.2492, 0.5]], "relaxed_in": "r²SCAN", "starting_structure": "a calculated one from the Alexandria database"}, "ground_state": {"method": "r²SCAN", "program": "our DFT code", "energy_above_hull_meV_per_atom": 1, "magnetic_order": "none"}, "notes_on_the_results": {"notes": ["Within 1.5 eV of the Fermi level the density of states, per eV and atom and averaged over about 0.1 eV, is highest (0.28) at +0.75 eV. Within 1.5 eV of the Fermi level it is lowest (0.21) at −0.40 eV.", "The rest of the states lies in shells that aren't named, such as most elements' outer s, or in no orbital, as between the atoms. At the Fermi level it is so large that the named shells are a poor description. Most metals' empty p shells aren't projected on, so their neighbours' counts and shares take in part of that weight."]}, "run_times": {"this_property": ["Our DFT code, r²SCAN single point with density of states (8 atoms, 324 k-points, 2,304-point k-mesh for the density of states): 24 s on 16 vCPUs (AMD EPYC)."]}}